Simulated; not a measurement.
{"formula": "SrZrNi2As2", "space_group": "P6_3/mmc", "property": "orbital make-up of the electronic states", "method": {"name": "r²SCAN, with Löwdin's projections of the states", "program": "our DFT code", "known_error": "In our tests on 61 crystals, our DFT code and VASP agreed within 0.05 eV on a centre and 1 point on a share nine times in ten, but another choice of orbitals often changes a share by 10 to 60% of itself, and typically moves a centre by 0.1 eV, or by 0.3 for an early metal's d and 0.7 for a metal's p."}, "notes": ["Our DFT code projects the states on free atoms' orbitals, made orthogonal by Löwdin's method, and our own script averages over energy, so counts and shares are approximate.", "A shell's centre is the mean energy of the middle 80% of its filled states, over all its element's atoms, and its marks are the means around their 10% and 90% points. Its count includes its share of the bonds, so a formally empty shell has one too.", "Energies are from the Fermi level, and states are counted down to −12 eV, or −17 for Zr 4d, As 4s and As 4p. A shell may have gaps between its marks, so its centre is a mean and needn't be a level. Weight in a distant band can pull a mark far out, and the centre too.", "Densities of states are of both spins, and are converged to about 5%, except beside narrow peaks and in dips. Those at the Fermi level are averaged over about 0.1 eV, so beside a steep edge they take in its tail.", "The rest of the states lies in shells that aren't named, such as most elements' outer s, or in no orbital, as between the atoms. Most metals' empty p shells aren't projected on, so their neighbours' counts and shares take in part of that weight.", "The empty d shell of Sr is projected on for the shares, and not for the counts.", "The d shell of Sr is wide enough to take in part of the neighbours' states, so its weight at the Fermi level can be too high."], "values": {"filled_shells": {"Zr 4d": {"electrons_per_atom": 3.0, "centre_eV": -2.83, "lower_mark_eV": null, "upper_mark_eV": -0.5}, "Ni 3d": {"electrons_per_atom": 9.0, "centre_eV": -1.88, "lower_mark_eV": -3.6, "upper_mark_eV": -0.8}, "As 4s": {"electrons_per_atom": 1.6, "centre_eV": -11.73, "lower_mark_eV": -12.2, "upper_mark_eV": -9.1}, "As 4p": {"electrons_per_atom": 4.2, "centre_eV": -3.79, "lower_mark_eV": -5.6, "upper_mark_eV": -0.9}}, "states_at_the_fermi_level_per_eV_per_atom": 0.34, "mean_states_per_eV_per_atom_in_ranges_from_the_fermi_level": {"−1.5 to 0 eV": 0.8, "−0.3 to 0 eV": 0.31, "0 to 0.3 eV": 0.39, "0 to 1.5 eV": 0.41}, "shares_at_the_fermi_level_percent": {"Zr 4d": 34, "Ni 3d": 31, "As 4p": 13, "Sr 4d": 11, "As 4s": 1, "the rest": 10}, "states_at_the_fermi_level_per_eV_per_atom_of_its_element": {"Sr 4d": 0.23, "Zr 4d": 0.71, "Ni 3d": 0.32, "As 4s": 0.007, "As 4p": 0.13}}, "structure": {"cell": {"a": 4.01, "c": 15.978}, "sites": [["Sr", "2b", 0, 0, 0.25], ["Zr", "2a", 0, 0, 0], ["Ni", "4f", "1/3", "2/3", 0.0988], ["As", "4f", "1/3", "2/3", 0.6114]], "relaxed_in": "r²SCAN", "starting_structure": "a calculated one, made by putting other elements into a structure from the Materials Project or the Crystallography Open Database and relaxing it with the learned potential PET-OMat"}, "ground_state": {"method": "r²SCAN", "program": "our DFT code", "energy_above_hull_meV_per_atom": 0, "magnetic_order": "none"}, "notes_on_the_results": {"notes": ["Part of Zr 4d lies far down, among the s bands, which pull its lower mark down to −7.1 eV, so that isn't given as a value.", "Within 1.5 eV of the Fermi level the density of states, per eV and atom and averaged over about 0.1 eV, is highest (1.68) at the lower end of that range. Within 1.5 eV of the Fermi level it is lowest (0.25) at +0.55 eV."]}, "run_times": {"this_property": ["Our DFT code, r²SCAN single point with density of states, 2 runs (12 atoms, 300 k-points, 1,805-point k-mesh for the density of states): 20 to 21 s each on 16 vCPUs (AMD EPYC).", "Of these, the runs added for the analysis of the shells (methods run: r²SCAN) used 5.6 vCPU-minutes.", "Of these, the runs added for the analysis of the Fermi level (methods run: r²SCAN) used 5.3 vCPU-minutes.", "A calculation may also rest on runs that weren't added for it."]}}